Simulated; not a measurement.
{"formula": "OsOBr2", "space_group": "Immm", "property": "magnetic ground state among collinear orders", "method": {"name": "r²SCAN+rVV10", "program": "dft", "known_error": "On insulators without a U in our tests, it told rightly whether a magnet has a net moment or is an antiferromagnet in 124 of 135, missed measured ordered moments by 0.4 μB on average, and gave an order to 9 of 22 that really have none. Its competing phases and elements may have used any of our builds. Put on one zero, their energies agreed within 0.13 meV per atom in nine of ten, but about one magnetic run in fifty ended in another state."}, "notes": ["The moments are spins alone, and a site's is that within a sphere whose radius is about 0.4 of its atom's shortest bond. That holds only a third to three quarters of a 4d or 5d ion's spin.", "Without a U, the gap in r²SCAN+rVV10 of a compound with moments on an open d shell can be several times too narrow."], "caution": "Some of these results are doubtful; see the notes after them.", "values": {"magnetic_order": "antiferromagnetic", "kind_of_order_is_decided_in_this_method": true, "net_moment_μB_per_formula_unit": 0.0, "site_moments_μB": {"Os": [0.34, -0.34]}, "list_of_orders": [{"order": "the ground state's order (spins opposed in all of the Os–Os pairs at 3.70 Å and none at 3.77 Å)", "energy_meV_per_magnetic_atom": -58}, {"order": "spins opposed in all of the Os–Os pairs at 3.70 Å and all at 3.77 Å (0.4 μB on Os)", "energy_meV_per_magnetic_atom": -46}, {"order": "parallel spins (0.1 μB on Os)", "energy_meV_per_magnetic_atom": -11.0}, {"order": "no moments", "energy_meV_per_magnetic_atom": 0}]}, "structure": {"cell": {"a": 3.701, "b": 3.767, "c": 11.911}, "sites": [["Os", "2a", 0, 0, 0], ["O", "2b", 0, 0.5, 0.5], ["Br", "4j", 0.5, 0, 0.3577]], "relaxed_in": "r²SCAN+rVV10", "starting_structure": "a calculated one from the Open Quantum Materials Database"}, "ground_state": {"method": "r²SCAN+rVV10", "program": "dft", "energy_above_hull_meV_per_atom": 0}, "notes_on_the_results": {"notes": ["By their coarse meshes of k-points, the list's energies can be several meV off.", "Spins are opposed in all of the Os–Os pairs at 3.70 Å and in none at 3.77 Å. The spins form alternating (101) layers, 3.5 Å apart. The pairs that O bridges at over 140° are Os–O–Os at 3.70 Å (180°), all opposed.", "This is the lowest state found from ten collinear starts. The list's distances and energies, per Os, are from rougher runs with fewer k-points, on the structure relaxed from parallel spins. With the two compared states relaxed and with the full k-points, this state lies 44 meV per Os below the state without moments. In the list, the states at −11.0 and 0 are metals.", "Its bands and formation energy have no values with spin–orbit coupling, since the further runs for that didn't find the crystal's gap again, even without the coupling.", "The sizes of their spin moments in μB with the coupling, and in brackets without it, are: Os 0.40 (0.44).", "The ground state leaves out spin–orbit coupling, which is strong on Os, and can change or remove the moments, and with them the order and any gap.", "By the formula's charges, its Os has four 5d electrons, and in an octahedron spin–orbit coupling usually leaves such an ion with no moment (J = 0). So the real crystal may well have no moments on Os, and no order of them. In our tests K₂OsBr₆ and Ba₂YIrO₆ kept their moments even with the coupling, though both are really non-magnetic (Warzanowski et al., doi:10.1103/PhysRevB.108.125120, 2023; and Hammerath et al., arXiv:1707.06027, 2017)."]}}